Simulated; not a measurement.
{"material": "amorphous Si₇₂Y₂₁Al₇ oxynitride with 72% N", "nominal_atomic_percent": {"Al": 2.96, "N": 41.59, "O": 16.17, "Si": 30.41, "Y": 8.87}, "how_its_cells_were_made": "The learned potential PET-MAD-S 1.6 cooled 6 melts of about 101 atoms (starting temperature 3700 to 4200 K) at 81 to 92 K/ps, with its pressure corrected to DFT's, to 45% of their starting temperature, and then to 300 K in a few ps. VASP, in r²SCAN+rVV10 without spin, then relaxed each glass's atoms and volume at 0 K. Springs kept the hot anions from pairing. So fast a quench leaves more disorder than a real glass has, and the composition may really crystallise or unmix.", "cell": "Number 5 of 6. One cell's values scatter about the glass's.", "atoms_in_the_cell": {"Al": 3, "N": 42, "O": 15, "Si": 30, "Y": 9}, "structure": {"method": "A learned potential's quench, last relaxed in r²SCAN+rVV10 by our DFT code.", "cubic_cell_side_angstrom": 10.644, "positions_angstrom": {"Al": [[2.72, 9.48, 5.72], [3.48, 4.91, 6.94], [4.57, 7.18, 7.1]], "N": [[6.21, 5.4, 3.12], [2.65, 2.63, 1.66], [7.05, 4.0, 8.39], [9.68, 4.97, 8.47], [10.09, 1.16, 5.29], [0.68, 2.62, 3.15], [1.41, 8.87, 1.01], [7.7, 10.59, 3.41], [0.67, 1.1, 0.25], [9.57, 2.33, 7.95], [4.04, 4.82, 1.74], [3.61, 9.73, 4.12], [8.76, 4.4, 2.57], [5.24, 9.21, 1.98], [1.94, 6.95, 9.92], [3.06, 0.38, 6.6], [1.75, 5.06, 7.68], [8.92, 9.0, 6.08], [6.97, 0.5, 0.69], [4.07, 5.97, 8.38], [0.38, 10.51, 2.87], [8.66, 8.05, 9.06], [0.85, 9.18, 5.62], [7.15, 2.83, 4.38], [10.39, 4.12, 5.79], [9.38, 9.86, 0.73], [9.15, 1.71, 2.13], [7.7, 7.92, 1.3], [3.09, 1.94, 4.49], [5.89, 7.83, 4.41], [7.44, 5.38, 5.29], [10.37, 6.8, 6.78], [8.26, 3.06, 10.4], [10.07, 7.39, 3.96], [5.02, 6.98, 0.8], [5.11, 0.37, 8.58], [5.26, 1.21, 2.87], [4.82, 5.66, 5.87], [5.07, 2.89, 10.41], [2.58, 4.16, 10.07], [1.42, 6.28, 2.06], [10.28, 10.17, 7.93]], "O": [[10.64, 3.56, 0.74], [3.49, 7.21, 3.27], [7.58, 10.28, 8.23], [6.56, 4.88, 0.49], [2.82, 9.48, 8.85], [5.8, 8.41, 7.51], [10.06, 7.11, 0.46], [3.83, 3.14, 6.76], [4.23, 0.36, 0.47], [3.09, 8.03, 6.59], [1.34, 2.29, 6.84], [3.05, 1.5, 9.11], [2.42, 4.58, 3.77], [5.86, 8.94, 10.03], [5.6, 0.88, 5.24]], "Si": [[2.81, 1.99, 6.17], [10.29, 1.27, 3.49], [4.65, 8.47, 3.47], [4.29, 0.71, 4.17], [6.15, 8.18, 0.86], [5.55, 5.59, 1.54], [2.64, 5.58, 9.17], [3.44, 0.15, 8.18], [8.23, 0.27, 1.79], [0.96, 2.35, 1.39], [1.0, 7.18, 0.67], [8.9, 8.21, 0.15], [9.07, 3.28, 1.35], [0.12, 5.17, 7.12], [8.85, 9.23, 7.85], [10.26, 10.29, 6.17], [10.34, 2.54, 6.37], [2.91, 5.74, 2.61], [6.68, 1.26, 3.95], [0.4, 10.28, 1.15], [5.95, 6.15, 4.68], [10.2, 7.89, 5.54], [5.53, 0.22, 1.53], [4.57, 1.37, 9.87], [7.5, 4.39, 3.74], [6.1, 9.61, 8.57], [3.61, 3.64, 0.62], [8.73, 3.62, 8.73], [2.37, 2.95, 3.33], [6.59, 3.68, 10.06]], "Y": [[3.52, 8.59, 0.1], [7.95, 8.34, 3.6], [6.12, 3.53, 6.27], [8.1, 6.27, 7.6], [10.57, 5.13, 3.62], [8.98, 0.83, 9.69], [1.17, 2.82, 9.11], [1.34, 8.51, 3.28], [1.26, 8.09, 8.03]]}}, "density": {"method": "The volume that VASP's r²SCAN+rVV10 gave after the learned potential's quench.", "known_error": "It was 4% from the measured density (root mean square) in 45 oxide glasses and dense films.", "g_per_cm3": 3.51}, "thermal_conductivity": {"method": "Calculated by the harmonic theory of Allen and Feldman, in r²SCAN+rVV10 without spin, by our plane-wave PAW DFT code. That relaxed the cell's atoms again at its volume, to 0.003 eV/Å, and found its force constants by perturbation theory, at 500 eV and Γ. They were interpolated to 4×4×4 wavevectors, with the long-ranged forces of the Born charges. A mode's diffusivity sums its couplings to the others by the heat flux, and we gave that sum's delta function a Gaussian's standard deviation of 1.6 meV, which is four spacings of the lower half of the modes. The modes have Bose–Einstein statistics, and the structure is frozen at every temperature. Anharmonicity, the long free paths of sound waves, any electrons' heat and a film's interfaces are left out.", "known_error": "It usually reads low, and it failed its check on films. For about 55 bulk oxide glasses at room temperature, it gave a median 0.8 of the measured value, and 0.65 to 1.1 for eight in ten. About a quarter of those were measured as diffusivities, which we multiplied by our own heat capacities. For 19 oxide and nitride films the median was 0.8 too, but that range was 0.5 to 1.6, and it predicted the changes between one laboratory's films no better than assuming none. In–Zn and In–Ga–Zn oxides read 0.45 to 0.75, and no oxide of Hf or Zr could be checked. Other temperatures are nearly unchecked, and the cold values can be much lower still, as Si₃N₄'s was at 100 K.", "at_300_k_w_per_m_k": 0.967, "along_x_y_and_z_at_300_k_w_per_m_k": [0.936, 1.06, 0.906], "by_temperature_w_per_m_k": {"100 K": 0.386, "150 K": 0.594, "200 K": 0.754, "250 K": 0.875, "300 K": 0.967, "400 K": 1.09, "500 K": 1.16, "600 K": 1.21}}, "dielectric_response": {"method": "Perturbation theory in r²SCAN+rVV10 by our DFT code, on a shifted 2×2×2 mesh, with the ions' part from the harmonic modes at Γ. One soft mode can dominate that part in a cell.", "known_error": "These weren't themselves checked against measurements. In 356 oxide cells both constants were a median 2% above those of a method in VASP, whose static constant erred by about 25% against measured oxides. That one was 1.6 to 1.8 times too high for five of nine films with much La or Zr, and only 0.4 to 0.6 of the four highest measured constants, those of Nb₂O₅, SrTa₂O₆, LaLuO₃ and a bismuth borate.", "electronic_dielectric_constant": 4.02, "static_dielectric_constant": 11.3, "mean_born_charges_e": {"Al": 2.67, "N": -2.49, "O": -2.08, "Si": 3.16, "Y": 3.65}}, "run_times": ["r²SCAN+rVV10 relaxation, perturbation theory with a field and Allen–Feldman sums in our DFT code (99 atoms): 490 s on 16 vCPUs (AMD EPYC)."]}